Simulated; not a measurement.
{"formula": "CaSO4", "space_group": "Cmcm", "property": "band gap's change with temperature", "method": {"name": "the non-adiabatic theory of Allen, Heine and Cardona, with r²SCAN's electrons and harmonic phonons from displaced atoms in a supercell, and a learned potential's thermal expansion", "program": "VASP 6.6.1, with our DFT code for the Born charges, the electronic permittivity and the expansion's effect on the gap; UPET 0.3.1 for the learned potentials; phonopy 4.13.0 to test the phonons; and our own scripts for the force constants, the longest polar waves, Fröhlich's estimate and the expansion", "known_error": "In our tests on tetrahedral group IV, III–V and II–VI semiconductors, 12 slopes near 300 K were typically 12% off measurement, mostly too gentle, and 15 zero-point shifts 40% off (most against the values in Miglio et al., arXiv:2011.12765), mostly too large in size, but other crystals may err far more: in LiH the method missed nearly all of the gap's measured fall from 0 to 300 K."}, "notes": ["Each shift, and each change of the cell, is from the static crystal, whose atoms are at rest. A band edge's shift is positive upward in energy. The edges' wave vectors are the ground state's, and a real or warm crystal may order its valleys otherwise. Excitons, spin–orbit coupling and the phonons' anharmonicity are left out.", "The thermal expansion is by the quasi-harmonic approximation to first order, in the learned potential PET-OMAD, on a structure that the potential relaxed and DFT didn't. Its strains are put on the cell that is given, and DFT gives their effect on the gap.", "Such potentials' expansions are typically 10 to 20% off measurement, and sometimes far more, and they often err on which axis expands more.", "The phonons were calculated in one supercell, of 48 atoms and with one wave vector for its electrons, and interpolated to a mesh of 16×16×10, with a correction for longer polar waves.", "A broadening of the levels by 20 meV leaves the polar phonons' part of the slope unsure by about 20%, and usually too steep.", "Fröhlich's binding, αħω, is what the field of the polar phonons alone would give a carrier at its band edge, and is only for comparison. Its mass is the square of the mean of √m over directions and over the edge's bands, a polar phonon's energy from the edge.", "A band edge's k is in the reciprocal vectors of the cell that is given.", "The gap at 300 K is the ground state's gap plus the shift, so it has that gap's error.", "The remaining notes are on the crystal's structure and ground state.", "The gap in r²SCAN is typically 20 to 30% too narrow, by our tests."], "caution": "Some of these results are doubtful; see the notes after them.", "structure": {"cell": {"a": 7.005, "b": 6.203, "c": 7.011}, "sites": [["Ca", "4c", 0, 0.1495, 0.25], ["S", "4c", 0, 0.6531, 0.25], ["O", "8f", 0, 0.2036, 0.5813], ["O", "8g", 0.1702, 0.512, 0.25]], "relaxed_in": "r²SCAN", "starting_structure": "a measured one from the Crystallography Open Database"}, "values": {"slope_at_300_K_meV_per_K": -1.52, "zero_point_shift_meV": -801, "shift_at_300_K_meV": -1065, "change_from_0_to_300_K_meV": -264, "band_gap_at_300_K_in_r²SCAN_eV": 5.85, "by_vibrations_at_a_fixed_lattice": {"slope_at_300_K_meV_per_K": -1.26, "zero_point_shift_meV": -745, "shift_at_300_K_meV": -959}, "by_thermal_expansion": {"slope_at_300_K_meV_per_K": -0.25, "zero_point_shift_meV": -56, "shift_at_300_K_meV": -106}, "valence_edge_at_a_fixed_lattice": {"at": "the zone-boundary point k = (1, 0, 0)", "slope_at_300_K_meV_per_K": 0.63, "zero_point_shift_meV": 428, "shift_at_300_K_meV": 534}, "conduction_edge_at_a_fixed_lattice": {"at": "Γ", "slope_at_300_K_meV_per_K": -0.63, "zero_point_shift_meV": -316, "shift_at_300_K_meV": -425}, "frohlich_coupling": {"hole": 8.0, "electron": 2.7}, "frohlich_binding_meV": {"hole": 489, "electron": 163}, "frohlich_mass_m_e": {"hole": 4.8, "electron": 0.53}, "mean_electronic_permittivity": 2.6, "mean_static_permittivity": 6.7, "mean_polar_phonon_meV": 60, "mean_phonon_meV": 60, "rms_displacement_along_one_axis_pm": {"O": {"0 K": 6.2, "300 K": 10.7}, "S": {"0 K": 4.2, "300 K": 7.8}, "Ca": {"0 K": 4.9, "300 K": 8.7}}, "volume_change_in_a_learned_potential_percent": {"0 K": 1.06, "300 K": 2.03}, "axes_change_at_300_K_in_a_learned_potential_percent": {"a": 0.58, "b": 0.94, "c": 0.5}}, "measured": ["Measured: electronic permittivity 2.5 (anhydrite, polycrystal, at optical frequencies).", "Measured: electronic permittivity 2.5 (anhydrite, polycrystal, optical frequencies).", "Measured: static permittivity 6.35 (anhydrite, at GHz frequency).", "Measured: static permittivity 6.3 (anhydrite).", "Measured: static permittivity 5.6."], "ground_state": {"method": "r²SCAN", "program": "our DFT code", "energy_above_hull_meV_per_atom": 0, "band_gap_eV": 6.92, "magnetic_order": "none"}, "notes_on_the_results": {"notes": ["A second learned potential, PET-MAD, gives its own expansion, likewise of a structure that it relaxed, which moves the gap by −53 meV at 0 K and −92 meV at 300 K, with a slope of −0.210 meV/K.", "Halving that mesh moves the shifts at 0 and 300 K by 26 and 12 meV, and the slope by 0.09 meV/K.", "A hole couples so strongly that it may well trap itself, which this theory leaves out.", "In VASP's runs for the vibrations, the gap between the wave vectors of the ground state's edges is 6.93 eV before any shift."]}, "run_times": {"this_property": ["Our DFT code, r²SCAN single point (12 atoms, 72 k-points): 7 s on 4 vCPUs (AMD EPYC).", "Our DFT code, r²SCAN DFPT permittivity and Born charges with their ground state (12 atoms, 72 k-points, further k-points of its own for the field's response): 7 s on 16 vCPUs (AMD EPYC).", "The learned potential PET-OMAD, relaxation, and quasi-harmonic phonons in supercells (12-atom unit cell): 2.0 min on 4 vCPUs (AMD EPYC).", "Our DFT code, r²SCAN single point, 7 runs (12 atoms, 256 k-points): 12 to 13 s each on 4 vCPUs (AMD EPYC), summing to 87 s.", "Our DFT code, r²SCAN single point with band energies, 10 runs (12 atoms, 72 k-points): from 6 s (bands at 5 k-points) to 12 s (bands at 42 k-points) on 4 vCPUs (AMD EPYC), summing to 94 s.", "The learned potential PET-MAD, relaxation, and quasi-harmonic phonons in supercells (12-atom unit cell): 2.7 min on 4 vCPUs (AMD EPYC)."]}}